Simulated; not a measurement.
{"formula": "K2MnTiS4", "space_group": "Fddd", "property": "effective masses", "method": {"name": "r²SCAN+rVV10 without spin–orbit coupling or phonons, as the bare bands' conductivity masses, averaged over each edge's carriers at 300 K", "program": "The DFT code and BoltzTraP2 26.3.1", "known_error": "We have no test on magnets or on bands as narrow as its holes', whose masses depend strongly on the functional, and whose real carriers often hop as small polarons."}, "notes": ["A carrier's mass is the harmonic mean over directions.", "The distance to the next band is the least at one k-point, among the states within 0.1 eV of the edge.", "The moments are held in their order, which a real crystal may have lost at 300 K. Another order, even of nearly the same energy, can halve or double a heavy mass.", "Coordinates of k are in the reciprocal axes of the conventional cell.", "The remaining notes are on the crystal's structure and ground state.", "Without a U, the gap in r²SCAN+rVV10 of a compound with moments on an open d shell can be several times too narrow.", "r²SCAN+rVV10 can choose the wrong magnetic order, or give one to a crystal that really has none."], "caution": "Some of these results are doubtful; see the notes after them.", "structure": {"origin_choice": 2, "cell": {"a": 5.766, "b": 12.969, "c": 22.734}, "sites": [["K", "16g", 0.125, 0.125, 0.3033], ["Mn", "8a", 0.125, 0.125, 0.125], ["Ti", "8b", 0.125, 0.125, 0.625], ["S", "32h", 0.1141, 0.2737, 0.8205]], "relaxed_in": "r²SCAN+rVV10", "starting_structure": "a calculated one from the Alexandria database"}, "values": {"electron_mass_mₑ": 2.6, "electron_masses_by_direction_mₑ": {"along a": 1.2, "along b": 3.3, "along c": 39}, "electron_density_of_states_mass_mₑ": 2.9, "effective_density_of_conduction_states_at_300_K_per_cm3": 1.2e+20, "conduction_bottom_at": "Γ", "distance_to_the_next_conduction_band_of_its_spin_eV": 0.29, "hole_mass_mₑ": 3.3, "hole_masses_by_direction_mₑ": {"along a": 1.2, "along c": 20, "along b": 20}, "hole_density_of_states_mass_mₑ": 5.1, "effective_density_of_valence_states_at_300_K_per_cm3": 2.9e+20, "valence_top_at": "near k = (0.48, 0.03, 0)", "distance_to_the_next_valence_band_of_its_spin_eV": 0.23}, "ground_state": {"method": "r²SCAN+rVV10", "program": "dft", "energy_above_hull_meV_per_atom": 51, "magnetic_order": "antiferromagnetic"}, "notes_on_the_results": {"notes": ["The gap of these bands, 1.07 eV, is well under HSE06's, 2.08, but HSE06 can overstate the gaps of such compounds, so either may be the nearer."]}, "run_times": {"this_property": ["r²SCAN+rVV10 single point with band energies, 6 runs (16 atoms, 120 k-points, spin-polarised): from 23 s (bands at 1 k-point) to 1.9 min (bands at 215 k-points) on 16 vCPUs (Intel Xeon), summing to 7.5 min.", "BoltzTraP2, band interpolation and Boltzmann transport (16 atoms, 8 bands, 475 irreducible k-points): 4 s on 4 vCPUs (AMD EPYC).", "Together these used 2.0 vCPU-hours."]}}